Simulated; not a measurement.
{"formula": "LiTl2CuTe2", "space_group": "Ibam", "property": "refractive index and optical absorption", "method": {"name": "r²SCAN+rVV10 by independent particles, moved to HSE06's gap, without excitons, local fields, phonons or spin–orbit coupling", "program": "dft", "known_error": "In our tests on 54 crystals with direct gaps over 1.2 eV, it missed the refractive index measured below the gap by 3% on average, while Abbe numbers were about a quarter too high, and absorption near the edge was often only half the measured."}, "notes": ["If p, d or f levels of Tl and Te form a band edge, spin–orbit coupling mixes them, which can brighten a weak or forbidden transition, though not one that parity forbids, and can shrink the spread between polarisations.", "The onsets share the error of HSE06's gap. In our tests on 56 compounds of Tl, Pb or Bi, HSE06 without spin–orbit coupling missed the measured gap by 0.5 eV on average, and was usually too wide.", "Coordinates of k are in the reciprocal axes of the conventional cell.", "The remaining notes are on the crystal's structure and ground state.", "r²SCAN+rVV10 puts Cu's and Ag's filled d levels too high, so such a compound's gap is typically 0.6 to 1.1 eV too narrow, and can close.", "With spin–orbit coupling a gap in r²SCAN+rVV10 is usually too narrow, so it needn't be nearer the real one than the gap without."], "caution": "Some of these results are doubtful; see the notes after them.", "values": {"refractive_index_at_long_wavelengths": 3.41, "electronic_permittivity": 11.6, "refractive_index_at_589_nm": 4.39, "refractive_index_at_589_nm_by_polarisation": {"along a": 4.38, "along b": 4.13, "along c": 4.65}, "birefringence_at_long_wavelengths": 0.116, "birefringence_at_589_nm": 0.525, "abbe_number": null, "onset_of_direct_absorption_at_1_per_μm_eV": 1.7, "onset_above_band_gap_eV": 0.77, "onset_of_direct_absorption_at_10_per_μm_eV": 1.84, "direct_absorption_at_589_nm_per_μm": 20, "efficiency_of_an_ideal_solar_cell_0.5_μm_thick_by_direct_absorption_percent": 15.8}, "structure": {"cell": {"a": 6.507, "b": 15.294, "c": 6.501}, "sites": [["Li", "4a", 0, 0, 0.25], ["Tl", "8j", 0.247, 0.3304, 0], ["Cu", "4b", 0.5, 0, 0.25], ["Te", "8j", 0.2365, 0.5973, 0]], "relaxed_in": "r²SCAN+rVV10", "starting_structure": "a calculated one from the Alexandria database"}, "ground_state": {"method": "r²SCAN+rVV10", "program": "dft", "energy_above_hull_meV_per_atom": 50, "magnetic_order": "none"}, "notes_on_the_results": {"notes": ["Every transition is moved up by 0.32 eV, which makes the least direct gap 1.00 eV, as in HSE06. The band gap in HSE06 is 0.93 eV, and without phonons nothing is absorbed between the two.", "The transition across r²SCAN+rVV10's least direct gap, at a point near k = (0, 0, 0.32), is forbidden or nearly so: its Kane energy 2|p|²/m is under 0.01 eV. The first transition at that point whose mean Kane energy is 1 eV or more lies 1.23 eV higher.", "Direct absorption that is under 1 per μm, but can still matter in a thick piece, begins at the least direct gap of 1.00 eV.", "Some polarisation reaches 1 per μm at 1.60 eV, and at 1.73 eV all of them do, a spread of 0.14 eV. By axis, it is first reached at 1.60 eV along a, 1.73 eV along b and 1.68 eV along c.", "Up to 8 eV, the mean ε₂, smoothed by 0.1 eV, has peaks of 16 at 2.9 eV and 16 at 3.6 eV.", "Light of 589 nm lies above the direct gap, so the index there is the real part of a complex one, which we haven't tested and which can change fast with the wavelength. The mean index doesn't rise from 656 nm to 486, where it is 4.54 and 4.28, so it has no Abbe number.", "Sunlight (AM1.5G) offers 51.6 mA/cm² above the band gap of 0.93 eV, of which a film 500 nm thick on a mirror, with no reflection at its front, absorbs 27.2 by direct transitions. With only the radiative loss of a perfect absorber with that gap, a film's efficiency would be 15.8%.", "Spin–orbit coupling, which is left out, narrows the least direct gap by 0.14 eV, and may move the onsets by as much."]}, "run_times": {"this_property": ["HSE06 single point with band energies (12 atoms, 48 k-points, bands at 9 k-points): 39 s on 16 vCPUs (Intel Xeon).", "HSE06 single point (12 atoms, 48 k-points): 35 s on 16 vCPUs (Intel Xeon).", "r²SCAN+rVV10 single point with independent-particle optics (12 atoms, 120 k-points, 60-point k-mesh for the optics, 139 bands, k·p interpolation between the k-points): 71 s on 4 vCPUs (Intel Xeon).", "r²SCAN+rVV10 single point with independent-particle optics (12 atoms, 120 k-points, 1 k-point for the optics, 19 empty bands): 38 s on 4 vCPUs (Intel Xeon).", "Together these used 27 vCPU-minutes."]}}